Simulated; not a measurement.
{"material": "amorphous ZrO₂", "defect": "C in place of Zr", "method": "These results are calculated by density functional theory, in the hybrid HSE06 unless a key names another functional. The film is modelled by 6 periodic cells, with no surface, which were chosen from 12 for a low energy and a wide gap. First the learned potential PET-MAD-S 1.6 quenched them from the melt at about 70 K/ps, with springs to keep hot anions from pairing. r²SCAN then aged each by keeping whichever of over 100 local disturbances lowered it, and r²SCAN+rVV10 relaxed it to zero stress. Plain r²SCAN then relaxed its atoms once more. Each site is a random Zr atom of a cell. The film only relaxes about the defect, and isn't melted or annealed with it, so an impurity that was there during growth may be bonded otherwise. Our plane-wave PAW DFT code relaxed each charge at fixed volume and spin, first in r²SCAN (500 eV) from distorted starts and from the neighbouring charges' structures, and then in HSE06 (450 eV) from the best of those, at Γ. Spin–orbit coupling and zero-point motion are left out. Charged cells have Kumagai and Oba's correction, and vertical levels that of Gake et al., both in our own code, with the film's dielectric constants from perturbation theory in r²SCAN, at Γ in one to three of its cells.", "known_error": "In our tests, mostly on vacancies, H and main-group guests in oxides and nitrides, a site's thermodynamic level in HSE06 moved by 0.05 eV in VASP at the same structures (root mean square), by 0.2 in a cell four times as large, and by 0.2 with 60% more starts, which moved a mean of six sites by 0.1. Most hardly moved, and a few by 1 eV or more. Those starts moved HSE06's vertical levels by 0.4 eV, and formation energies in both HSE06 and r²SCAN by 0.2, apart from two sites in Si₃N₄. Where we compared them, HSE06's gaps of such cells lay from about 1.5 eV under measured ones (SiO₂ and AlN) to about 1 over (Nb₂O₅), so whether a level near an edge is in a real film's gap isn't settled.", "check_against_measurements": "In HSE06, eleven vertical levels in amorphous oxides were 0.9 eV from measured absorption, photoemission and detrapping energies (root mean square), which misses our bar of 0.6, though an absorption also has the attraction that these leave out. The error in a change was 1.2 eV, against 2.1 for predicting none. HSE06's thermodynamic levels in two silicate glasses failed against redox potentials in melts: under 80% of pairs were in order, and changes were worse than predicting none. A melt compensates each charge and these cells don't, and the errors follow the defect's charge, by about 1 eV for each unit.", "definitions": "A level is the Fermi level at which two relaxed charges are equal in energy, whatever barrier lies between them. A vertical level keeps the atoms of its first charge, and has no attraction between electron and hole. Each method's edges are its own highest filled and lowest empty levels of the same cell with nothing added. They can be tail states, and they and the film's own traps can lie on the miscoordinated atoms that a fast quench leaves. U is the level at which a charge gains an electron less that at which it loses one. It is given only at sites where every carrier is on or beside the defect, and the spin on the C changes in both steps with no bond between anions made or broken, so its mean needn't be the difference of the mean levels. A carrier counts as spread if under about half of it lies in a sphere of 15 atoms' volume. So small a cell can't hold a shallow, hydrogen-like state. A state with no unpaired electron is spin-restricted. Each method has its own state of each charge, which is the lowest that it found, except that one with a spread carrier has to be 0.7 eV lower to count, and one with a carrier trapped elsewhere 0.5 eV. Charges that weren't tried can be lower, as the film itself can trap further carriers. A bond is any contact within 0.45 Å of the covalent radii's sum that no third atom bridges at over 80°. Formation energies have the Fermi level at the method's own valence edge, and exchange atoms with graphite and ω-Zr. They leave out what the glass itself gained, where undoing the defect shows a gain. If the C held all the change, its formal valence would be the charge plus 4. An atom's spin or share is that in its Voronoi cell.", "charges_tried": ["+1", "0", "−1", "−2"], "site": "1 of 6", "place_angstrom": [5.13, 9.99, 3.16], "bonds_of_the_Zr_that_was_there_in_r2scan": "O at 2.02, O at 2.07, O at 2.12, O at 2.16, O at 2.22, O at 2.34, O at 2.55 Å", "the_host_cells_atoms_by_number_of_bonds_in_r2scan": {"O": {"2": 1, "3": 48, "4": 23}, "Zr": {"5": 1, "6": 12, "7": 23}}, "structure_before_relaxing_made_from_the_r2scan_host": {"lattice_angstrom": [[10.781, -0.243, 0.271], [-0.239, 11.402, 0.036], [0.272, 0.034, 10.858]], "positions_angstrom": {"O1": [11.08, 0.84, 10.55], "O2": [0.97, 1.37, 7.25], "O3": [10.12, 6.13, 8.56], "O4": [5.57, 4.63, 1.1], "O5": [1.54, 9.35, 1.35], "O6": [9.0, 8.12, 9.72], "O7": [5.75, 11.24, 7.45], "O8": [2.54, 5.81, 5.42], "O9": [9.94, 6.13, 0.72], "O10": [10.01, 3.56, 1.99], "O11": [0.52, 10.02, 9.43], "O12": [8.1, 4.27, 5.64], "O13": [11.04, 8.69, 3.85], "O14": [5.45, 4.95, 3.89], "O15": [10.36, 9.97, 7.36], "O16": [4.99, 7.62, 0.93], "O17": [-0.52, 7.84, 6.15], "O18": [5.62, 1.86, 1.36], "O19": [8.41, 4.07, 10.84], "O20": [6.07, 11.73, 3.92], "O21": [2.15, 5.17, 8.2], "O22": [10.06, 2.67, 4.63], "O23": [7.68, 6.67, 6.72], "O24": [0.89, 3.88, 10.21], "O25": [4.41, 1.62, 6.08], "O26": [2.54, 5.73, 0.32], "O27": [3.29, 10.88, 4.7], "O28": [9.12, -0.2, 4.6], "O29": [1.23, 0.35, 2.14], "O30": [2.76, -0.11, 10.47], "O31": [3.28, 3.02, 0.6], "O32": [5.83, 7.79, 3.59], "O33": [5.27, 1.02, 9.83], "O34": [-0.43, 5.56, 4.37], "O35": [0.93, 6.89, 2.11], "O36": [8.14, 5.87, 2.97], "O37": [4.39, 6.22, 8.71], "O38": [1.71, 8.08, 8.19], "O39": [9.53, 9.22, 1.45], "O40": [6.79, 6.54, 9.44], "O41": [3.18, 8.34, 5.77], "O42": [7.19, 1.91, 5.92], "O43": [7.02, 2.24, 8.62], "O44": [8.09, 4.61, 8.17], "O45": [1.83, 4.36, 2.76], "O46": [7.95, 9.43, 6.35], "O47": [5.34, 3.95, 9.29], "O48": [3.11, 2.7, 8.68], "O49": [8.62, 0.52, 7.54], "O50": [9.14, 12.41, 2.06], "O51": [3.34, 8.42, 10.37], "O52": [5.46, 3.86, 6.73], "O53": [7.6, 7.27, 0.99], "O54": [1.35, 13.51, 4.16], "O55": [4.26, 8.84, 8.1], "O56": [7.71, 1.47, 0.09], "O57": [8.6, 8.17, 4.15], "O58": [2.2, 3.26, 6.22], "O59": [4.01, -0.4, 2.04], "O60": [6.9, -1.09, 1.78], "O61": [2.76, 11.06, 7.49], "O62": [4.19, 2.66, 3.62], "O63": [8.66, 10.75, 9.94], "O64": [9.89, 2.33, 8.91], "O65": [3.8, 6.16, 2.57], "O66": [6.35, 9.64, 9.93], "O67": [5.17, 6.74, 6.21], "O68": [7.3, 2.79, 3.3], "O69": [0.91, -0.24, 4.74], "O70": [3.38, 8.62, 3.16], "O71": [10.54, 3.9, 6.92], "O72": [5.75, 9.67, 5.21], "Zr73": [6.19, 6.28, 2.16], "Zr74": [4.95, 2.17, 7.93], "Zr75": [7.76, 9.18, 0.33], "Zr76": [7.16, 0.15, 9.12], "Zr77": [3.02, 6.83, 7.28], "Zr78": [8.75, 6.02, 10.06], "Zr79": [9.77, 7.43, 2.54], "Zr80": [0.27, 10.77, 0.55], "Zr81": [10.62, 0.96, 3.77], "Zr82": [2.57, 9.82, 9.11], "Zr83": [2.13, -1.22, 3.24], "Zr84": [5.73, 3.05, 4.8], "Zr85": [10.4, 0.12, 8.64], "Zr86": [6.22, 5.5, 7.68], "Zr87": [3.86, 4.08, 2.33], "Zr88": [1.07, 3.33, 8.03], "Zr89": [9.64, 2.4, 0.26], "Zr90": [5.27, 7.92, 9.79], "Zr91": [7.38, -0.11, 5.74], "Zr92": [3.96, 6.89, 4.46], "Zr93": [7.01, 7.96, 5.35], "Zr94": [8.51, 2.8, 7.26], "Zr95": [2.76, 7.63, 1.37], "Zr96": [10.51, 8.19, 8.39], "Zr97": [3.4, 4.5, 9.7], "Zr98": [1.14, 4.1, 4.72], "Zr99": [0.68, 5.1, 1.08], "Zr100": [4.07, 1.07, 11.47], "Zr101": [4.12, 10.05, 6.43], "Zr102": [8.82, 4.11, 3.72], "Zr103": [6.63, 3.13, 10.69], "Zr104": [2.4, 1.22, 5.74], "Zr105": [7.3, 1.0, 2.21], "Zr106": [9.49, 5.68, 6.56], "Zr107": [9.9, 9.42, 5.4], "C108": [5.13, 9.99, 3.16]}}, "gap_in_hse06_ev": 5.28, "gap_in_r2scan_ev": 4.11, "levels": [{"charges": "+1/0", "above_valence_edge_in_hse06_ev": 0.78, "below_conduction_edge_in_hse06_ev": 4.5, "above_valence_edge_in_r2scan_ev": 0.24, "notes_on_hse06": ["Here a carrier lies mainly on the film's atoms beyond the defect's first neighbours at charge +1, in a trap that the film has anyway or that the defect made."]}, {"charges": "0/−1", "above_valence_edge_in_hse06_ev": 4.92, "below_conduction_edge_in_hse06_ev": 0.36, "above_valence_edge_in_r2scan_ev": 3.95}, {"charges": "−1/−2", "above_valence_edge_in_hse06_ev": 3.79, "below_conduction_edge_in_hse06_ev": 1.49, "above_valence_edge_in_r2scan_ev": 3.07}, {"charges": "0/−2", "above_valence_edge_in_hse06_ev": 4.35, "below_conduction_edge_in_hse06_ev": 0.93, "above_valence_edge_in_r2scan_ev": 3.51}], "vertical_levels": [{"from_charge": "−1", "to_charge": "0", "above_valence_edge_in_hse06_ev": 2.75, "below_conduction_edge_in_hse06_ev": 2.53}, {"from_charge": "−2", "to_charge": "−1", "above_valence_edge_in_hse06_ev": 0.95, "below_conduction_edge_in_hse06_ev": 4.33}], "u_by_charge_in_hse06_ev": {"−1": -1.13}, "states_in_hse06": [{"charge": "+1", "unpaired_electrons": 1, "carriers": "some trapped elsewhere in the film", "lowest_of_the_charges_tried_at_fermi_levels": "below 0.78 eV", "formation_energy_in_r2scan_ev": 7.28, "correction_included_in_hse06_ev": -0.14, "bonds_of_the_added_C": "O at 1.25, O at 1.28, O at 1.31 Å", "atoms_with_most_spin": [{"atom": "O22", "spin": 0.79, "from_the_added_atom_angstrom": 5.7, "bonds": "Zr at 2.12, Zr at 2.36, Zr at 2.46 Å"}, {"atom": "O54", "spin": 0.15, "from_the_added_atom_angstrom": 4.2, "bonds": "Zr at 2.02, Zr at 2.12, Zr at 2.12 Å"}], "other_minima": [{"uncorrected_energy_over_this_in_hse06_ev": 0.07, "unpaired_electrons": 1}], "unpaired_electrons_tried_in_either_method": [1], "starts": {"HSE06": 3, "r²SCAN": 14}, "largest_force_ev_per_angstrom": 0.042, "relaxed_positions_of_atoms_that_moved_over_0.15_angstrom": {"O14": [5.6, 4.6, 3.64], "O16": [4.96, 7.47, 0.87], "O18": [5.52, 1.98, 1.35], "O20": [5.38, 11.93, 3.72], "O22": [9.54, 2.25, 5.01], "O27": [3.44, 11.09, 4.46], "O28": [9.04, -0.36, 4.56], "O32": [5.84, 7.46, 3.72], "O34": [-0.44, 5.38, 4.38], "O41": [3.15, 8.51, 5.76], "O54": [0.82, 13.72, 4.35], "O59": [3.96, -0.05, 2.29], "O60": [7.12, -0.96, 1.68], "O62": [3.89, 2.68, 3.79], "O68": [7.35, 2.56, 3.4], "O70": [3.19, 8.56, 3.12], "O72": [5.85, 9.78, 5.29], "Zr81": [10.49, 0.83, 3.75], "Zr83": [2.02, -1.37, 3.2], "Zr91": [7.47, -0.22, 5.93], "Zr92": [3.93, 7.14, 4.4], "Zr98": [1.31, 4.38, 4.75], "Zr100": [4.03, 1.21, 11.36], "Zr104": [2.28, 1.37, 5.77], "Zr105": [7.23, 0.93, 2.07], "C108": [4.23, 11.49, 3.5]}}, {"charge": "0", "unpaired_electrons": 0, "lowest_of_the_charges_tried_at_fermi_levels": "above 0.78 eV and below 4.35 eV", "formation_energy_in_r2scan_ev": 7.52, "bonds_of_the_added_C": "O at 1.25, O at 1.28, O at 1.31 Å", "unpaired_electrons_tried_in_either_method": [0], "starts": {"HSE06": 1, "r²SCAN": 10}, "largest_force_ev_per_angstrom": 0.009, "relaxed_positions_of_atoms_that_moved_over_0.15_angstrom": {"O14": [5.62, 4.73, 3.72], "O16": [4.95, 7.46, 0.89], "O20": [5.45, 11.87, 3.72], "O23": [7.61, 6.61, 6.57], "O27": [3.5, 11.07, 4.49], "O32": [5.82, 7.5, 3.71], "O41": [3.16, 8.49, 5.77], "O59": [3.99, -0.09, 2.32], "O60": [7.19, -0.96, 1.7], "O68": [7.34, 2.61, 3.38], "O70": [3.19, 8.52, 3.15], "O72": [5.88, 9.8, 5.3], "Zr83": [2.05, -1.39, 3.23], "Zr91": [7.49, -0.19, 5.95], "Zr92": [3.9, 7.06, 4.42], "C108": [4.29, 11.45, 3.52]}}, {"charge": "−1", "unpaired_electrons": 1, "carriers": "on or beside the defect", "formation_energy_in_r2scan_ev": 11.47, "correction_included_in_hse06_ev": 0.31, "bonds_of_the_added_C": "O at 1.34, O at 1.36, O at 1.39 Å", "atoms_with_most_spin": [{"atom": "C108", "spin": 0.63}], "unpaired_electrons_tried_in_either_method": [1], "starts": {"HSE06": 1, "r²SCAN": 21}, "largest_force_ev_per_angstrom": 0.02, "relaxed_positions_of_atoms_that_moved_over_0.15_angstrom": {"O14": [5.67, 4.66, 3.64], "O16": [4.95, 7.47, 0.89], "O20": [5.49, 12.01, 3.82], "O23": [7.62, 6.61, 6.57], "O27": [3.47, 11.07, 4.55], "O32": [5.83, 7.46, 3.72], "O59": [4.0, -0.04, 2.34], "O60": [7.19, -0.97, 1.7], "O62": [4.01, 2.74, 3.74], "O68": [7.4, 2.61, 3.38], "O70": [3.18, 8.52, 3.16], "O72": [5.87, 9.77, 5.31], "Zr84": [5.73, 2.9, 4.73], "Zr91": [7.47, -0.19, 5.92], "Zr92": [3.9, 7.07, 4.42], "C108": [4.42, 11.26, 3.55]}}, {"charge": "−2", "unpaired_electrons": 0, "carriers": "on or beside the defect", "lowest_of_the_charges_tried_at_fermi_levels": "above 4.35 eV", "formation_energy_in_r2scan_ev": 14.54, "correction_included_in_hse06_ev": 0.77, "bonds_of_the_added_C": "O at 1.25, O at 1.29 Å", "other_minima": [{"uncorrected_energy_over_this_in_hse06_ev": 0.37, "unpaired_electrons": 0}], "unpaired_electrons_tried_in_either_method": [0, 2], "starts": {"HSE06": 2, "r²SCAN": 21}, "largest_force_ev_per_angstrom": 0.018, "relaxed_positions_of_atoms_that_moved_over_0.15_angstrom": {"O4": [5.55, 4.84, 0.89], "O14": [5.76, 4.69, 3.6], "O18": [5.57, 2.36, 1.36], "O20": [5.41, 11.67, 3.47], "O23": [7.62, 6.61, 6.59], "O27": [3.0, 10.92, 4.91], "O29": [1.06, 0.24, 2.23], "O32": [5.81, 7.5, 3.74], "O39": [9.67, 9.11, 1.4], "O59": [3.72, -0.1, 2.34], "O60": [7.42, -0.97, 1.72], "O61": [2.85, 11.12, 7.6], "O68": [7.37, 2.54, 3.41], "O69": [0.73, -0.28, 4.76], "O70": [3.16, 8.51, 3.22], "O72": [5.83, 9.8, 5.34], "Zr83": [2.06, -1.3, 3.36], "Zr87": [4.02, 4.04, 2.26], "Zr91": [7.44, -0.2, 5.97], "Zr92": [3.88, 7.05, 4.43], "Zr103": [6.66, 3.31, 10.6], "Zr105": [7.2, 0.97, 2.03], "C108": [4.74, 11.54, 2.42]}}]}